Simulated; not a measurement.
{"formula": "PbO", "space_group": "Pbcm", "property": "band gap", "method": {"name": "HSE06, without phonons or spin–orbit coupling, but for the values that name the coupling", "program": "dft", "known_error": "In our tests on 150 semiconductors to which it gave 1 to 4 eV, HSE06 missed the measured gap by 0.3 eV on average, and was up to about 1 eV too narrow in ionic ones."}, "notes": ["HSE06's band edges were sought on its k-mesh, at points where the ground state's bands lie at or near their edges, and where its own levels pointed to a narrower gap. So a place that symmetry doesn't fix is usually taken from those bands, and is only rough.", "The change that spin–orbit coupling makes to the gap is from HSE06 made self-consistent with it.", "In our tests on 16 gaps under 4 eV, HSE06 with the coupling was 0.2 eV narrower than measured on average, and it can be 1 eV narrower in an ionic crystal.", "Coordinates of k are in the reciprocal axes of the conventional cell."], "structure": {"cell": {"a": 5.93, "b": 5.508, "c": 4.706}, "sites": [["Pb", "4d", 0.2298, 0.0109, 0.25], ["O", "4d", 0.133, 0.407, 0.25]], "relaxed_in": "r²SCAN+rVV10", "starting_structure": "a measured one from the Crystallography Open Database"}, "values": {"band_gap_eV": 2.96, "gap_type": "indirect", "valence_top_at": "Γ", "conduction_bottom_at": "near k = (0.49, 0.44, 0.37)", "least_direct_gap_eV": 3.26, "least_direct_gap_at": "near k = (0.5, 0.43, 0.36)", "band_gap_with_spin_orbit_eV": 2.85, "least_direct_gap_with_spin_orbit_eV": 3.17}, "measured": ["The measured band gap is 2.7 eV, at an unstated temperature, taken here to be of the form with space group Pbcm (quoted by Perry and Wilkinson, Applied Physics A, 2007).", "A measured gap includes the effects of vibrations and of spin–orbit coupling, which usually narrow it, and an optical one is lower again by the exciton's binding. Where the gap is indirect, a value that isn't said to be direct or indirect may be the lowest direct gap.", "Measured: band gap 2.8 eV (massicot).", "Measured on PbO (P4/nmm): smallest direct gap 2.84 eV (300 K, optical absorption)."], "ground_state": {"method": "r²SCAN+rVV10", "program": "dft", "energy_above_hull_meV_per_atom": 0, "band_gap_eV": 2.43, "band_gap_with_spin_orbit_eV": 2.31, "magnetic_order": "none"}, "run_times": {"this_property": ["HSE06 single point with band energies, 2 runs (8 atoms): 30 s (64 k-points, bands at 5 k-points) and 30 s (36 k-points, bands at 2 k-points) on 16 vCPUs.", "HSE06+SOC single point with band energies (8 atoms, 36 k-points, bands at 2 k-points): 3.4 min on 16 vCPUs (AMD EPYC).", "Together these used 71 vCPU-minutes."]}}